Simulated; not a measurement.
{"reaction": "SeMe(OMe) → SeMe + OMe", "what": "Loss of OMe from methoxo(methyl)selenium as a radical, in the gas", "ligands": {"Me": "methyl", "OMe": "methoxo"}, "about": "Each species is calculated as one uncharged molecule in vacuum, in its lowest form found, whatever its form in a real solid, liquid or vapour. Molecules are chosen to fill series, and some have never been made.", "series": ["Loss of OMe from MMe(OMe) as a radical, in the gas", "Loss of X from SeMeX as a radical, in the gas", "Loss of OMe from Se(OMe)Z as a radical, in the gas"], "method": {"program": "The DFT code, in Gaussian basis sets, with all electrons and scalar relativity (X2C).", "structures": "Shapes, conformers and spins were searched with the learned potential OrbMol-v2. The lowest few of each spin were then relaxed in PBE0-D3(BJ), which also gave the harmonic vibrations. That used x2c-TZVPPall on C and H, and the energies' basis on other atoms.", "energies": "Single points on those structures, each with a search for lower electronic states, in x2c-TZVPPall (quadruple zeta from K on) with added diffuse functions, and with no counterpoise correction. Open shells are unrestricted, and so is a singlet where that lowers it. Each species has the spin that is lowest in ωB97M-V, which is the main method. ωB97M(2) is a double hybrid.", "CCSD(T)": "On restricted Hartree–Fock orbitals, in x2c-TZVPPall, plus MP2's change on going to x2c-QZVPPall with added diffuse functions. Hf to Hg instead have cc-pwCVTZ-PP and cc-pwCVQZ-PP, with core potentials. The valence is correlated, with any shells just under it, and the rest is frozen. It isn't extrapolated to a complete basis.", "thermal_terms": "An ideal gas at 1 bar, of rigid rotors with PBE0-D3(BJ)'s unscaled harmonic vibrations. The entropy of modes under about 100 cm⁻¹ is damped by Grimme's formula. Only one conformer counts, so entropies and free energies of floppy molecules are rough. All the methods share these terms, and the spin–orbit shift.", "charges_and_bond_orders": "Intrinsic charges and spin populations come from the DFT code's own form of intrinsic atomic orbitals, and bond orders are Wiberg–Mayer indices in similar orbitals.", "spin_orbit_coupling": "Only degenerate radicals' first-order lowering is counted, from their PBE0 orbitals, or for a free atom from the DFT code's built-in PBE atom."}, "check_against_measurements": "This reaction counts as unchecked, as the check had too few cases like it. On 36 measured main-group bond enthalpies (nearly all to H, halogens or alkyls, and none of them to Ga or In), ωB97M-V is off by a mean of 10 kJ/mol (3.1%), and passes the marks that were set beforehand.", "check_of_the_search": "Of 139 random reactions that were searched again, with 2.5 times the effort and other random starts, 0 of 263 species and 2 of 32 saddles came out over 4 kJ/mol lower. The largest fall in a barrier was 41 kJ/mol (13%). The reaction enthalpies moved by a mean of 0.1 kJ/mol (0.04%). That leaves out 1 whose repeat hadn't ended.", "products_less_reactants": {"enthalpy_at_298_K_kJ_per_mol": {"ωB97M-V": 213.0, "PBE0-D3(BJ)": 206.3, "r²SCAN-D4": 201.5, "ωB97M(2)": 226.5, "CCSD(T)": 223.1}, "agreement": "The 5 values agree on its sign. They span 25 kJ/mol, or 12% of ωB97M-V's.", "its_parts_kJ_per_mol": {"ωB97M-V electronic energy": 240.5, "spin–orbit shift": -11.1, "PBE0-D3(BJ) zero-point energy": -19.5, "heating to 298 K": 3.1}, "PBE0-D3(BJ)_entropy_at_298_K_J_per_mol_K": 150, "ωB97M-V_Gibbs_energy_at_1_bar_kJ_per_mol": {"298 K": 168, "500 K": 137, "700 K": 106}, "D3(BJ)_dispersion's_part_of_PBE0's_value_kJ_per_mol": 7.1}, "the_broken_bond_in_PBE0-D3(BJ)": {"ligand": "OMe", "distances_Å": {"Se–O": 1.797}, "bond_order": 0.87, "relaxed_force_constant_N_per_m": 343, "ligand's_intrinsic_charge_e": -0.34, "ligand's_Bader_charge_e": -0.49, "electronic_energy_to_part_the_unrelaxed_fragments_kJ_per_mol": 239, "their_relaxation_afterwards_kJ_per_mol": {"the rest": 0, "the ligand": -6}}, "ceilings_on_the_rate": {"method": "A rough ceiling, as no path was searched: the equilibrium constant, times the rate at which the two products would rejoin if every collision of hard spheres 5 Å across did so, and at most kT/h. A barrier to rejoining, a change of spin or the need to line up makes the real rate lower, perhaps by powers of ten. It's the forward rate alone, in the high-pressure limit, so a small molecule at a reactor's pressure can be far slower, and a surface far faster. The rates aren't checked against measurements, and an error of 10 kJ/mol changes one 8-fold at 300 °C. The methods share their entropies, whose error can be tenfold too, and isn't in the spread.", "200 °C": {"log10_of_the_rate_per_s": {"ωB97M-V": -5.7, "PBE0-D3(BJ)": -5.0, "r²SCAN-D4": -4.4, "ωB97M(2)": -7.2, "CCSD(T)": -6.8}, "spread_across_methods_in_powers_of_ten": 2.8, "in_ωB97M-V": {"set_by": "the products' parting", "ΔH_kJ_per_mol": 213, "log10_of_the_prefactor_of_exp(−ΔH/RT)_per_s": 17.8}}, "300 °C": {"log10_of_the_rate_per_s": {"ωB97M-V": -1.6, "PBE0-D3(BJ)": -1.0, "r²SCAN-D4": -0.6, "ωB97M(2)": -2.8, "CCSD(T)": -2.5}, "spread_across_methods_in_powers_of_ten": 2.3, "in_ωB97M-V": {"set_by": "the products' parting", "ΔH_kJ_per_mol": 212, "log10_of_the_prefactor_of_exp(−ΔH/RT)_per_s": 17.7}}, "400 °C": {"log10_of_the_rate_per_s": {"ωB97M-V": 1.3, "PBE0-D3(BJ)": 1.8, "r²SCAN-D4": 2.2, "ωB97M(2)": 0.2, "CCSD(T)": 0.5}, "spread_across_methods_in_powers_of_ten": 1.9, "in_ωB97M-V": {"set_by": "the products' parting", "ΔH_kJ_per_mol": 211, "log10_of_the_prefactor_of_exp(−ΔH/RT)_per_s": 17.7}}}, "species": [{"species": "SeMe(OMe)", "name": "methoxo(methyl)selenium", "formula": "C2H6OSe", "spin": "singlet", "starts_relaxed": {"by the learned potential": 24, "by DFT, until clearly higher": 1}, "in_PBE0-D3(BJ)": {"bonds_to_the_centre": [{"ligand": "Me", "count": 1, "distances_Å": {"Se–C": 1.934}, "bond_order": 1.0, "relaxed_force_constant_N_per_m": 259, "ligand's_intrinsic_charge_e": -0.08}, {"ligand": "OMe", "count": 1, "distances_Å": {"Se–O": 1.797}, "bond_order": 0.87, "relaxed_force_constant_N_per_m": 343, "ligand's_intrinsic_charge_e": -0.34}], "angles_degrees": {"C–Se–O": [99]}, "centre's_charge_e": {"intrinsic": 0.42, "Bader": 0.58}, "dipole_moment_D": 1.83, "highest_filled_level_eV": -6.27, "orbital_gap_eV": 5.52, "zero_point_energy_kJ_per_mol": 207.3, "entropy_at_298_K_J_per_mol_K": 337, "strongest_harmonic_infrared_bands_[cm⁻¹,km/mol]": [[625, 34], [1077, 103], [3016, 54], [3084, 37], [3117, 18]], "atoms_Å": "Se 0.000 0.000 0.000; C -0.331 0.381 1.867; H 0.079 1.355 2.121; H -1.393 0.328 2.099; H 0.197 -0.395 2.424; C -2.217 1.287 -0.882; O -0.821 1.430 -0.714; H -2.733 1.170 0.077; H -2.463 0.435 -1.522; H -2.565 2.206 -1.357"}}, {"species": "SeMe", "name": "methylselenium", "formula": "CH3Se", "spin": "doublet", "⟨S²⟩_in_ωB97M-V": 0.753, "starts_relaxed": {"by the learned potential": 16, "by DFT, until clearly higher": 3}, "in_PBE0-D3(BJ)": {"bonds_to_the_centre": [{"ligand": "Me", "count": 1, "distances_Å": {"Se–C": 1.932}, "bond_order": 1.06, "relaxed_force_constant_N_per_m": 264, "ligand's_intrinsic_charge_e": -0.04}], "centre's_charge_e": {"intrinsic": 0.04, "Bader": 0.06}, "centre's_intrinsic_spin_population": 0.99, "dipole_moment_D": 1.49, "highest_filled_level_eV": -6.3, "orbital_gap_eV": 2.54, "zero_point_energy_kJ_per_mol": 92.3, "entropy_at_298_K_J_per_mol_K": 254, "strongest_harmonic_infrared_bands_[cm⁻¹,km/mol]": [[520, 29], [1366, 6], [1459, 12], [3056, 5], [3144, 7]], "atoms_Å": "Se 0.000 0.000 0.000; C -0.362 -0.458 -1.841; H -1.317 -0.046 -2.160; H 0.434 0.002 -2.432; H -0.327 -1.535 -1.984"}}, {"species": "OMe", "name": "methoxyl radical", "formula": "CH3O", "smiles": "C[O]", "spin": "doublet", "⟨S²⟩_in_ωB97M-V": 0.754}], "run_times": ["search over shapes, conformers and spins, with the learned potential OrbMol-v2, 3 runs (5 to 10 atoms): 16 to 35 s each on 4 vCPUs (AMD EPYC).", "PBE0-D3(BJ) relaxations and vibrations, in the DFT code, 3 runs (5 to 10 atoms): 26 to 82 s each on 4 vCPUs (AMD EPYC).", "single points in four functionals, with PBE0's charges and bond orders, in the DFT code, 3 runs (5 to 10 atoms): 17 to 80 s each on 4 vCPUs (AMD EPYC).", "CCSD(T) in a triple-zeta basis, and MP2 in a quadruple-zeta one, in the DFT code (10 atoms): 47 s on 8 vCPUs (AMD EPYC).", "CCSD(T) in a triple-zeta basis, and MP2 in a quadruple-zeta one, in the DFT code, 2 runs (5 atoms): 16 to 53 s each on 4 vCPUs (AMD EPYC).", "PBE0-D3(BJ) single points of the two unrelaxed fragments, in the DFT code (5 atoms): 11 s on 4 vCPUs (AMD EPYC)."]}